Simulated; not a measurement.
{"formula": "C16H14N2O", "space_group": "P-1", "property": "electric field gradients and quadrupole couplings", "method": {"name": "r²SCAN+rVV10", "program": "dft", "known_error": "In our tests on 74 crystals, 83 quadrupole couplings of various elements lay typically 10% from the measured ones, and within 25% four times in five, though small ones can be far off."}, "notes": ["The gradients are for atoms at rest. Vzz is the tensor's principal value of largest size. A coupling is the size of eQVzz/h, for the isotope's tabulated quadrupole moment Q (Stone, IAEA, INDC(NDS)-0833, 2021). A site's number counts its element's sites in the structure's order.", "Our tests had no ²H, and no ¹⁴N in a molecule. Where water or a CH₃, NH₃ or NH₄ group turns, a measured coupling is an average, and can be far smaller.", "The remaining notes are on the crystal's structure and ground state.", "In a crystal of molecules, the gap in r²SCAN+rVV10 was typically 35 to 45% narrower than by G₀W₀ in our tests."], "caution": "Some of these results are doubtful; see the notes after them.", "values": {"sites": {"C1": {"Vzz_1e21_V_per_m2": 0.84, "asymmetry": 0.97}, "C2": {"Vzz_1e21_V_per_m2": 2.36, "asymmetry": 0.24}, "C3": {"Vzz_1e21_V_per_m2": 3.44, "asymmetry": 0.68}, "C4": {"Vzz_1e21_V_per_m2": 2.12, "asymmetry": 0.21}, "C5": {"Vzz_1e21_V_per_m2": -2.61, "asymmetry": 0.56}, "C6": {"Vzz_1e21_V_per_m2": -1.05, "asymmetry": 0.9}, "C7": {"Vzz_1e21_V_per_m2": 3.02, "asymmetry": 0.09}, "C8": {"Vzz_1e21_V_per_m2": 2.55, "asymmetry": 0.87}, "C9": {"Vzz_1e21_V_per_m2": -2.72, "asymmetry": 0.64}, "C10": {"Vzz_1e21_V_per_m2": 2.78, "asymmetry": 0.16}, "C11": {"Vzz_1e21_V_per_m2": 2.98, "asymmetry": 0.15}, "C12": {"Vzz_1e21_V_per_m2": 2.49, "asymmetry": 0.49}, "C13": {"Vzz_1e21_V_per_m2": 1.78, "asymmetry": 0.33}, "C14": {"Vzz_1e21_V_per_m2": 3.26, "asymmetry": 0.08}, "C15": {"Vzz_1e21_V_per_m2": 3.16, "asymmetry": 0.04}, "C16": {"Vzz_1e21_V_per_m2": 2.53, "asymmetry": 0.3}, "H1": {"Vzz_1e21_V_per_m2": 2.71, "asymmetry": 0.01, "isotope": "2H", "quadrupole_coupling_size_MHz": 0.187, "highest_NQR_line_MHz": 0.141}, "H2": {"Vzz_1e21_V_per_m2": 2.92, "asymmetry": 0.07, "isotope": "2H", "quadrupole_coupling_size_MHz": 0.202, "highest_NQR_line_MHz": 0.155}, "H3": {"Vzz_1e21_V_per_m2": 2.74, "asymmetry": 0.01, "isotope": "2H", "quadrupole_coupling_size_MHz": 0.189, "highest_NQR_line_MHz": 0.143}, "H4": {"Vzz_1e21_V_per_m2": 2.89, "asymmetry": 0.06, "isotope": "2H", "quadrupole_coupling_size_MHz": 0.199, "highest_NQR_line_MHz": 0.153}, "H5": {"Vzz_1e21_V_per_m2": 2.89, "asymmetry": 0.06, "isotope": "2H", "quadrupole_coupling_size_MHz": 0.2, "highest_NQR_line_MHz": 0.153}, "H6": {"Vzz_1e21_V_per_m2": 2.68, "asymmetry": 0.01, "isotope": "2H", "quadrupole_coupling_size_MHz": 0.185, "highest_NQR_line_MHz": 0.139}, "H7": {"Vzz_1e21_V_per_m2": 2.87, "asymmetry": 0.06, "isotope": "2H", "quadrupole_coupling_size_MHz": 0.199, "highest_NQR_line_MHz": 0.152}, "H8": {"Vzz_1e21_V_per_m2": 2.81, "asymmetry": 0.02, "isotope": "2H", "quadrupole_coupling_size_MHz": 0.194, "highest_NQR_line_MHz": 0.147}, "H9": {"Vzz_1e21_V_per_m2": 2.9, "asymmetry": 0.06, "isotope": "2H", "quadrupole_coupling_size_MHz": 0.201, "highest_NQR_line_MHz": 0.154}, "H10": {"Vzz_1e21_V_per_m2": 2.85, "asymmetry": 0.06, "isotope": "2H", "quadrupole_coupling_size_MHz": 0.197, "highest_NQR_line_MHz": 0.151}, "H11": {"Vzz_1e21_V_per_m2": 2.77, "asymmetry": 0.05, "isotope": "2H", "quadrupole_coupling_size_MHz": 0.191, "highest_NQR_line_MHz": 0.146}, "H12": {"Vzz_1e21_V_per_m2": 2.83, "asymmetry": 0.08, "isotope": "2H", "quadrupole_coupling_size_MHz": 0.196, "highest_NQR_line_MHz": 0.151}, "H13": {"Vzz_1e21_V_per_m2": 3.19, "asymmetry": 0.18, "isotope": "2H", "quadrupole_coupling_size_MHz": 0.22, "highest_NQR_line_MHz": 0.175}, "H14": {"Vzz_1e21_V_per_m2": 2.94, "asymmetry": 0.06, "isotope": "2H", "quadrupole_coupling_size_MHz": 0.203, "highest_NQR_line_MHz": 0.156}, "O": {"Vzz_1e21_V_per_m2": -14.5, "asymmetry": 0.2, "isotope": "17O", "quadrupole_coupling_size_MHz": 8.99, "highest_NQR_line_MHz": 2.68}, "N1": {"Vzz_1e21_V_per_m2": -7.94, "asymmetry": 0.13, "Vzz_axis": "along c", "isotope": "14N", "quadrupole_coupling_size_MHz": 3.92, "highest_NQR_line_MHz": 3.07}, "N2": {"Vzz_1e21_V_per_m2": -9.75, "asymmetry": 0.33, "Vzz_axis": "at 72° to the line to its nearest atom, an H", "isotope": "14N", "quadrupole_coupling_size_MHz": 4.82, "highest_NQR_line_MHz": 4.01}}}, "structure": {"cell": {"a": 7.244, "b": 8.988, "c": 10.16, "alpha": 67.01, "beta": 89.2, "gamma": 82.59}, "sites": [["C", "2i", 0.0007, 0.2323, 0.4281], ["C", "2i", 0.0136, 0.7904, 0.1898], ["C", "2i", 0.0626, 0.5878, 0.6567], ["C", "2i", 0.0845, 0.9335, 0.1758], ["C", "2i", 0.1255, 0.6446, 0.2615], ["C", "2i", 0.2, 0.231, 0.4777], ["C", "2i", 0.2611, 0.9269, 0.2315], ["C", "2i", 0.2691, 0.372, 0.3515], ["C", "2i", 0.3039, 0.6362, 0.319], ["C", "2i", 0.3101, 0.3682, 0.1017], ["C", "2i", 0.3616, 0.8459, 0.8002], ["C", "2i", 0.3696, 0.3145, 0.2443], ["C", "2i", 0.3738, 0.7786, 0.3035], ["C", "2i", 0.4148, 0.3151, 0.0082], ["C", "2i", 0.4214, 0.7922, 0.9429], ["C", "2i", 0.465, 0.7925, 0.7075], ["H", "2i", 0.0016, 0.8333, 0.6429], ["H", "2i", 0.0037, 0.0508, 0.1166], ["H", "2i", 0.0925, 0.8172, 0.485], ["H", "2i", 0.1224, 0.2064, 0.855], ["H", "2i", 0.183, 0.4528, 0.063], ["H", "2i", 0.196, 0.2623, 0.5715], ["H", "2i", 0.2353, 0.9312, 0.7607], ["H", "2i", 0.2885, 0.1151, 0.5025], ["H", "2i", 0.314, 0.0392, 0.2165], ["H", "2i", 0.3414, 0.8348, 0.0153], ["H", "2i", 0.3684, 0.3593, 0.8969], ["H", "2i", 0.417, 0.8332, 0.5965], ["H", "2i", 0.4768, 0.5478, 0.616], ["H", "2i", 0.5126, 0.7741, 0.3441], ["O", "2i", 0.2205, 0.5142, 0.6771], ["N", "2i", 0.0945, 0.4832, 0.2938], ["N", "2i", 0.3824, 0.4754, 0.389]], "relaxed_in": "r²SCAN+rVV10", "starting_structure": "a measured one from the Crystallography Open Database"}, "ground_state": {"method": "r²SCAN+rVV10", "program": "dft", "energy_above_hull_meV_per_atom": 172, "magnetic_order": "none"}, "notes_on_the_results": {"notes": ["By Löwdin's projections, N1's p orbital along the axis of Vzz holds 1.57 electrons, and the two across it 1.18 each on average; N2's p orbital along the axis of Vzz holds 1.67 electrons, and the two across it 1.20 each on average. These counts move charge from anions to cations, so they compare only between sites with like neighbours, and to about 0.03 electron. In our tests such counts followed large changes of a gradient, but not always those of about 10%.", "Where the asymmetry is near 1, Vzz's sign and axis say little."]}, "run_times": {"this_property": ["r²SCAN+rVV10 single point with electric field gradients (66 atoms, 72 k-points): 40 s on 16 vCPUs (Intel Xeon).", "r²SCAN+rVV10 single point (66 atoms, 72 k-points): 51 s on 16 vCPUs (Intel Xeon).", "Together these used 24 vCPU-minutes."]}}